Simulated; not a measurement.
{"formula": "NaCa2Al2(PO4)2(OH)F4·2H2O", "space_group": "P2_1/m", "property": "band gap", "method": {"name": "HSE06, without phonons or spin–orbit coupling, but for the values that name the coupling", "program": "dft"}, "structure": {"cell": {"a": 5.434, "b": 10.684, "c": 9.465, "beta": 105.44}, "sites": [["Na", "2e", 0.2077, 0.25, 0.1886], ["Ca", "4f", 0.2415, 0.5828, 0.645], ["Al", "4f", 0.2257, 0.5938, 0.2418], ["H", "2e", 0.9642, 0.25, 0.6416], ["H", "4f", 0.1729, 0.5184, 0.9387], ["H", "4f", 0.2268, 0.1214, 0.895], ["P", "2e", 0.3697, 0.25, 0.5448], ["P", "2e", 0.6417, 0.25, 0.0097], ["O", "2e", 0.0816, 0.25, 0.4724], ["O", "2e", 0.3517, 0.25, 0.9741], ["O", "2e", 0.5219, 0.25, 0.4291], ["O", "2e", 0.7646, 0.25, 0.1763], ["O", "2e", 0.8977, 0.25, 0.728], ["O", "4f", 0.1326, 0.0421, 0.8558], ["O", "4f", 0.2612, 0.6337, 0.0565], ["O", "4f", 0.4414, 0.1317, 0.6443], ["F", "4f", 0.1401, 0.5317, 0.4035], ["F", "4f", 0.3396, 0.0587, 0.214]], "relaxed_in": "r²SCAN", "starting_structure": "a measured one from the Crystallography Open Database"}, "values": {"band_gap_eV": 7.6, "gap_type": "direct", "valence_top_at": "Γ", "conduction_bottom_at": "Γ", "least_direct_gap_eV": 7.6, "band_gap_with_spin_orbit_eV": 7.6}, "ground_state": {"method": "r²SCAN", "program": "dft", "energy_above_hull_meV_per_atom": 0, "band_gap_eV": 6.43, "magnetic_order": "none"}, "notes_on_the_results": {"notes": ["Spin–orbit coupling doesn't change the gap in r²SCAN on this structure, and so is taken not to change HSE06's."], "on_the_method": {"known_error": "In our tests on 19 crystals other than halides to which it gave over 6 eV, HSE06 missed the measured gap, mostly an edge of absorption, by 0.65 eV on average, and was usually too narrow."}}, "run_times": {"this_property": ["HSE06 single point with band energies (54 atoms, 12 k-points, bands at 6 k-points): 40 s on 16 vCPUs (AMD EPYC).", "r²SCAN+SOC single point with band energies (54 atoms, 24 k-points, with a search for the band edges over many further k-points): 47 s on 16 vCPUs (AMD EPYC).", "Together these used 23 vCPU-minutes.", "Of these, the runs added for a study of the band edges with spin–orbit coupling (methods run: r²SCAN+SOC) used 13 vCPU-minutes.", "A calculation may also rest on runs that weren't added for it."]}}